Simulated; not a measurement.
{"series": "Dopants on 4.17% of the O sites of α-Ga₂O₃ (2.6×10²¹ cm⁻³)", "what_changes": "the dopant", "about": "These values are gathered from the members' own records, and the series may have further members that aren't given here. A pair of members is compared in the methods that have both. The methods disagree on it if two put it in opposite orders, each by more than any stated margin, and it's otherwise too close to tell if one is within that margin. Signs are counted likewise. A percentage is null where the mean size is within the margin. Agreement between methods doesn't show that they're right.", "quantities": [{"quantity": "free electrons for each dopant, with holes negative", "methods_and_checks": ["Plane-wave PAW calculations in VASP 6.6.1 (our patched build) of ordered supercells with the undoped lattice, on r²SCAN's structures (with rVV10 in a layered host), with no spin–orbit coupling. Our own script unfolds their bands onto the host's."], "members": [{"member": "H", "note": "In HSE06, r²SCAN, TASK and LAK its carriers are neither clearly free nor clearly bound."}, {"member": "F", "HSE06": 1.0, "r²SCAN": 1.0, "TASK": 1.0, "LAK": 1.0}, {"member": "Cl", "HSE06": 1.0, "r²SCAN": 1.0, "TASK": 1.0, "LAK": 1.0}], "agreement": {"margin": 0.15, "all methods": {"on_each_member's_sign": {"agree": 2, "disagree": 0}, "on_each_pair's_order": {"agree": 0, "disagree": 0, "too_close_to_tell": 1}}, "r²SCAN against HSE06": {"on_each_member's_sign": {"agree": 2, "disagree": 0}, "on_each_pair's_order": {"agree": 0, "disagree": 0, "too_close_to_tell": 1}, "mean_difference": 0.0, "mean_absolute_difference_as_percent_of_the_mean_size": 0.0, "mean_absolute_difference_in_changes_between_members_as_percent_of_their_mean_size": null}, "TASK against HSE06": {"on_each_member's_sign": {"agree": 2, "disagree": 0}, "on_each_pair's_order": {"agree": 0, "disagree": 0, "too_close_to_tell": 1}, "mean_difference": 0.0, "mean_absolute_difference_as_percent_of_the_mean_size": 0.0, "mean_absolute_difference_in_changes_between_members_as_percent_of_their_mean_size": null}, "LAK against HSE06": {"on_each_member's_sign": {"agree": 2, "disagree": 0}, "on_each_pair's_order": {"agree": 0, "disagree": 0, "too_close_to_tell": 1}, "mean_difference": 0.0, "mean_absolute_difference_as_percent_of_the_mean_size": 0.0, "mean_absolute_difference_in_changes_between_members_as_percent_of_their_mean_size": null}}}, {"quantity": "the change in the gap between the host's band edges, at the undoped lattice, in eV", "methods_and_checks": ["Plane-wave PAW calculations in VASP 6.6.1 (our patched build) of ordered supercells with the undoped lattice, on r²SCAN's structures (with rVV10 in a layered host), with no spin–orbit coupling. Our own script unfolds their bands onto the host's. None of these functionals has the carriers' dynamical screening, which narrows a real doped crystal's gap, and only the hybrid has part of their exchange. The gap's narrowing by carriers missed our check: for Si in β-Ga₂O₃ and Zn in GaAs, HSE06 gave only about 12% of that inferred from measurements, and the meta-GGAs about 5%. For 11 isovalent dopants in tetrahedral hosts and In₂O₃, HSE06's change of gap, with the lattice free, always had the measured sign, and a median error of 0.02 eV, or 18% (15 to 34% in the meta-GGAs). It missed our check on the differences between one host's dopants. The array's shape matters. For 147 dopants in two shapes of cell, scaled to one concentration, r²SCAN's change of gap differed by a median of 0.012 eV (28% of it), and for one in ten by over 0.04 eV, or more than its own size. The edges are the host's own, at 0.45 of the way from Γ to X and at Γ, and each is the mean of any states that the dopant splits, at one k-point of the cell. Its own states, a split-off one or another valley may lie further into the gap."], "members": [{"member": "H", "note": "In HSE06, r²SCAN, TASK and LAK its carriers are neither clearly free nor clearly bound.", "HSE06": 0.262, "r²SCAN": 0.401, "TASK": 0.331, "LAK": 0.379}, {"member": "F", "HSE06": -0.331, "r²SCAN": -0.122, "TASK": -0.15, "LAK": -0.13}, {"member": "Cl", "HSE06": -0.165, "r²SCAN": 0.051, "TASK": 0.001, "LAK": 0.069}], "agreement": {"margin": 0.01, "all methods": {"on_each_member's_sign": {"agree": 2, "disagree": 1}, "on_each_pair's_order": {"agree": 3, "disagree": 0}}, "r²SCAN against HSE06": {"on_each_member's_sign": {"agree": 2, "disagree": 1}, "on_each_pair's_order": {"agree": 3, "disagree": 0}, "mean_difference": 0.188, "mean_absolute_difference_as_percent_of_the_mean_size": 74.4, "mean_absolute_difference_in_changes_between_members_as_percent_of_their_mean_size": 13.0}, "TASK against HSE06": {"on_each_member's_sign": {"agree": 2, "disagree": 0, "too_close_to_tell": 1}, "on_each_pair's_order": {"agree": 3, "disagree": 0}, "mean_difference": 0.139, "mean_absolute_difference_as_percent_of_the_mean_size": 54.9, "mean_absolute_difference_in_changes_between_members_as_percent_of_their_mean_size": 18.9}, "LAK against HSE06": {"on_each_member's_sign": {"agree": 2, "disagree": 1}, "on_each_pair's_order": {"agree": 3, "disagree": 0}, "mean_difference": 0.184, "mean_absolute_difference_as_percent_of_the_mean_size": 72.8, "mean_absolute_difference_in_changes_between_members_as_percent_of_their_mean_size": 19.7}}}, {"quantity": "the change in the gap once the lattice is free, in eV", "methods_and_checks": ["Plane-wave PAW calculations in VASP 6.6.1 (our patched build) of ordered supercells with the undoped lattice, on r²SCAN's structures (with rVV10 in a layered host), with no spin–orbit coupling. Our own script unfolds their bands onto the host's. None of these functionals has the carriers' dynamical screening, which narrows a real doped crystal's gap, and only the hybrid has part of their exchange. The gap's narrowing by carriers missed our check: for Si in β-Ga₂O₃ and Zn in GaAs, HSE06 gave only about 12% of that inferred from measurements, and the meta-GGAs about 5%. For 11 isovalent dopants in tetrahedral hosts and In₂O₃, HSE06's change of gap, with the lattice free, always had the measured sign, and a median error of 0.02 eV, or 18% (15 to 34% in the meta-GGAs). It missed our check on the differences between one host's dopants. The array's shape matters. For 147 dopants in two shapes of cell, scaled to one concentration, r²SCAN's change of gap differed by a median of 0.012 eV (28% of it), and for one in ten by over 0.04 eV, or more than its own size. The edges are the host's own, at 0.45 of the way from Γ to X and at Γ, and each is the mean of any states that the dopant splits, at one k-point of the cell. Its own states, a split-off one or another valley may lie further into the gap. To that is added the undoped host's change of gap, in r²SCAN, under the strain that would free the doped cell."], "members": [{"member": "H", "note": "In HSE06, r²SCAN, TASK and LAK its carriers are neither clearly free nor clearly bound.", "HSE06": 0.114, "r²SCAN": 0.252, "TASK": 0.183, "LAK": 0.231}, {"member": "F", "HSE06": -0.563, "r²SCAN": -0.353, "TASK": -0.381, "LAK": -0.361}, {"member": "Cl", "HSE06": -0.681, "r²SCAN": -0.465, "TASK": -0.515, "LAK": -0.447}], "agreement": {"margin": 0.01, "all methods": {"on_each_member's_sign": {"agree": 3, "disagree": 0}, "on_each_pair's_order": {"agree": 3, "disagree": 0}}, "r²SCAN against HSE06": {"on_each_member's_sign": {"agree": 3, "disagree": 0}, "on_each_pair's_order": {"agree": 3, "disagree": 0}, "mean_difference": 0.188, "mean_absolute_difference_as_percent_of_the_mean_size": 41.5, "mean_absolute_difference_in_changes_between_members_as_percent_of_their_mean_size": 9.8}, "TASK against HSE06": {"on_each_member's_sign": {"agree": 3, "disagree": 0}, "on_each_pair's_order": {"agree": 3, "disagree": 0}, "mean_difference": 0.139, "mean_absolute_difference_as_percent_of_the_mean_size": 30.7, "mean_absolute_difference_in_changes_between_members_as_percent_of_their_mean_size": 14.2}, "LAK against HSE06": {"on_each_member's_sign": {"agree": 3, "disagree": 0}, "on_each_pair's_order": {"agree": 3, "disagree": 0}, "mean_difference": 0.184, "mean_absolute_difference_as_percent_of_the_mean_size": 40.7, "mean_absolute_difference_in_changes_between_members_as_percent_of_their_mean_size": 14.7}}}, {"quantity": "the lattice's mean linear strain over the dopants' density, in Å³", "methods_and_checks": ["r²SCAN in VASP 6.6.1 (our patched build): the stress of an ordered supercell, relaxed at the undoped lattice, over the host's stiffness. Against measured lattices, for 17 dopants in Si, Ge, diamond, GaAs, GaSb and two oxides, the median error in the strain over the dopants' density was 0.25 Å³, or 9%, with every sign right, which passed our check. In those oxides, Nb's in SrTiO₃ was 1% too large, and Sn's in In₂O₃ 37% too small. It has no layered host."], "members": [{"member": "H", "note": "In HSE06, r²SCAN, TASK and LAK its carriers are neither clearly free nor clearly bound.", "r²SCAN": 1.71}, {"member": "F", "r²SCAN": 2.64}, {"member": "Cl", "r²SCAN": 5.94}]}, {"quantity": "the Fermi level's depth into the conduction band, in eV", "methods_and_checks": ["Plane-wave PAW calculations in VASP 6.6.1 (our patched build) of ordered supercells with the undoped lattice, on r²SCAN's structures (with rVV10 in a layered host), with no spin–orbit coupling. Our own script unfolds their bands onto the host's. The rise of the absorption edge, or of the Fermi level over the valence edge, missed our check: for 10 donors in oxides and GaN, HSE06's was always above the measured one, by a median of 0.24 eV, or 82%, and the meta-GGAs' by 0.23 to 0.29 eV. It had the right order in 39 of the 41 pairs of one lab's samples that differ by over 0.05 eV. Between two shapes of cell, for 120 donors and acceptors in r²SCAN, the dopant's effect on the Fermi level differed by a median of 0.006 eV (2% of its depth), and for one in ten by over 0.04 eV (9%). Its effect on the mass differed by under 4% of the mass for nine in ten."], "members": [{"member": "F", "HSE06": 1.908, "r²SCAN": 1.796, "TASK": 1.721, "LAK": 1.774}, {"member": "Cl", "HSE06": 1.878, "r²SCAN": 1.761, "TASK": 1.681, "LAK": 1.738}], "agreement": {"margin": 0.03, "all methods": {"on_each_member's_sign": {"agree": 2, "disagree": 0}, "on_each_pair's_order": {"agree": 0, "disagree": 0, "too_close_to_tell": 1}}, "r²SCAN against HSE06": {"on_each_member's_sign": {"agree": 2, "disagree": 0}, "on_each_pair's_order": {"agree": 0, "disagree": 0, "too_close_to_tell": 1}, "mean_difference": -0.114, "mean_absolute_difference_as_percent_of_the_mean_size": 6.0, "mean_absolute_difference_in_changes_between_members_as_percent_of_their_mean_size": 16.7}, "TASK against HSE06": {"on_each_member's_sign": {"agree": 2, "disagree": 0}, "on_each_pair's_order": {"agree": 0, "disagree": 0, "too_close_to_tell": 1}, "mean_difference": -0.192, "mean_absolute_difference_as_percent_of_the_mean_size": 10.1, "mean_absolute_difference_in_changes_between_members_as_percent_of_their_mean_size": 33.3}, "LAK against HSE06": {"on_each_member's_sign": {"agree": 2, "disagree": 0}, "on_each_pair's_order": {"agree": 0, "disagree": 0, "too_close_to_tell": 1}, "mean_difference": -0.137, "mean_absolute_difference_as_percent_of_the_mean_size": 7.2, "mean_absolute_difference_in_changes_between_members_as_percent_of_their_mean_size": 20.0}}}, {"quantity": "the electrons' optical mass, in free electron masses", "methods_and_checks": ["Plane-wave PAW calculations in VASP 6.6.1 (our patched build) of ordered supercells with the undoped lattice, on r²SCAN's structures (with rVV10 in a layered host), with no spin–orbit coupling. Our own script unfolds their bands onto the host's. The masses missed our check against measured plasma energies: for 10 pairs of host and dopant, HSE06's median error was 32%, and the meta-GGAs' 19 to 34%. In HSE06, Mo in In₂O₃ got no mass, and counts as a miss. P in Ge was within 1%, Sn in In₂O₃ about 10% too light, C in GaAs 45% too heavy, and Nb in SrTiO₃ 65% too light. Two labs' masses for Al in ZnO themselves differ by a factor of 1.8. Between two shapes of cell, for 120 donors and acceptors in r²SCAN, the dopant's effect on the Fermi level differed by a median of 0.006 eV (2% of its depth), and for one in ten by over 0.04 eV (9%). Its effect on the mass differed by under 4% of the mass for nine in ten."], "members": [{"member": "F", "HSE06": 0.492, "r²SCAN": 0.537, "TASK": 0.537, "LAK": 0.533}, {"member": "Cl", "HSE06": 0.506, "r²SCAN": 0.555, "TASK": 0.562, "LAK": 0.551}], "agreement": {"margin": 0.04, "all methods": {"on_each_member's_sign": {"agree": 2, "disagree": 0}, "on_each_pair's_order": {"agree": 0, "disagree": 0, "too_close_to_tell": 1}}, "r²SCAN against HSE06": {"on_each_member's_sign": {"agree": 2, "disagree": 0}, "on_each_pair's_order": {"agree": 0, "disagree": 0, "too_close_to_tell": 1}, "mean_difference": 0.047, "mean_absolute_difference_as_percent_of_the_mean_size": 9.4, "mean_absolute_difference_in_changes_between_members_as_percent_of_their_mean_size": null}, "TASK against HSE06": {"on_each_member's_sign": {"agree": 2, "disagree": 0}, "on_each_pair's_order": {"agree": 0, "disagree": 0, "too_close_to_tell": 1}, "mean_difference": 0.0505, "mean_absolute_difference_as_percent_of_the_mean_size": 10.1, "mean_absolute_difference_in_changes_between_members_as_percent_of_their_mean_size": null}, "LAK against HSE06": {"on_each_member's_sign": {"agree": 2, "disagree": 0}, "on_each_pair's_order": {"agree": 0, "disagree": 0, "too_close_to_tell": 1}, "mean_difference": 0.043, "mean_absolute_difference_as_percent_of_the_mean_size": 8.6, "mean_absolute_difference_in_changes_between_members_as_percent_of_their_mean_size": null}}}, {"quantity": "the electrons' optical mass over that of the undoped host's rigid bands with as many, less one, in %", "methods_and_checks": ["Plane-wave PAW calculations in VASP 6.6.1 (our patched build) of ordered supercells with the undoped lattice, on r²SCAN's structures (with rVV10 in a layered host), with no spin–orbit coupling. Our own script unfolds their bands onto the host's. Between two shapes of cell, for 120 donors and acceptors in r²SCAN, the dopant's effect on the Fermi level differed by a median of 0.006 eV (2% of its depth), and for one in ten by over 0.04 eV (9%). Its effect on the mass differed by under 4% of the mass for nine in ten."], "members": [{"member": "F", "HSE06": -4.0, "r²SCAN": 0.0, "TASK": 0.0, "LAK": 0.0}, {"member": "Cl", "HSE06": -1.0, "r²SCAN": 3.0, "TASK": 4.0, "LAK": 3.0}], "agreement": {"margin": 8.0, "all methods": {"on_each_member's_sign": {"agree": 0, "disagree": 0, "too_close_to_tell": 2}, "on_each_pair's_order": {"agree": 0, "disagree": 0, "too_close_to_tell": 1}}, "r²SCAN against HSE06": {"on_each_member's_sign": {"agree": 0, "disagree": 0, "too_close_to_tell": 2}, "on_each_pair's_order": {"agree": 0, "disagree": 0, "too_close_to_tell": 1}, "mean_difference": 4.0, "mean_absolute_difference_as_percent_of_the_mean_size": null, "mean_absolute_difference_in_changes_between_members_as_percent_of_their_mean_size": null}, "TASK against HSE06": {"on_each_member's_sign": {"agree": 0, "disagree": 0, "too_close_to_tell": 2}, "on_each_pair's_order": {"agree": 0, "disagree": 0, "too_close_to_tell": 1}, "mean_difference": 4.5, "mean_absolute_difference_as_percent_of_the_mean_size": null, "mean_absolute_difference_in_changes_between_members_as_percent_of_their_mean_size": null}, "LAK against HSE06": {"on_each_member's_sign": {"agree": 0, "disagree": 0, "too_close_to_tell": 2}, "on_each_pair's_order": {"agree": 0, "disagree": 0, "too_close_to_tell": 1}, "mean_difference": 4.0, "mean_absolute_difference_as_percent_of_the_mean_size": null, "mean_absolute_difference_in_changes_between_members_as_percent_of_their_mean_size": null}}}, {"quantity": "the scattering potential for electrons, in eV Å³", "methods_and_checks": ["Plane-wave PAW calculations in VASP 6.6.1 (our patched build) of ordered supercells with the undoped lattice, on r²SCAN's structures (with rVV10 in a layered host), with no spin–orbit coupling. Our own script unfolds their bands onto the host's. The array folds host states near the conduction edge onto each other, and the dopant's self-consistent potential mixes them. The scattering potential is the root-mean-square matrix element between those that first become nearly level, about 1.91 eV from the edge and 0.86 Å⁻¹ apart, times the cell's volume. Where a second band is nearly level at the same wavevector, the mean includes the element with it too, which may be zero by symmetry. In the Born approximation the rate of scattering between them goes as its square. It isn't a mobility, and says nothing of scattering between other states. It's left out where the dopant mixes them strongly with further levels. It hasn't been checked against measurements."], "members": [{"member": "F", "HSE06": 19.0, "r²SCAN": 16.0, "TASK": 17.0, "LAK": 18.0}, {"member": "Cl", "HSE06": 3.0, "r²SCAN": 3.0, "TASK": 5.0, "LAK": 5.0}], "agreement": {"margin": 10.0, "all methods": {"on_each_member's_sign": {"agree": 1, "disagree": 0, "too_close_to_tell": 1}, "on_each_pair's_order": {"agree": 1, "disagree": 0}}, "r²SCAN against HSE06": {"on_each_member's_sign": {"agree": 1, "disagree": 0, "too_close_to_tell": 1}, "on_each_pair's_order": {"agree": 1, "disagree": 0}, "mean_difference": -1.5, "mean_absolute_difference_as_percent_of_the_mean_size": 13.6, "mean_absolute_difference_in_changes_between_members_as_percent_of_their_mean_size": 18.8}, "TASK against HSE06": {"on_each_member's_sign": {"agree": 1, "disagree": 0, "too_close_to_tell": 1}, "on_each_pair's_order": {"agree": 1, "disagree": 0}, "mean_difference": 0.0, "mean_absolute_difference_as_percent_of_the_mean_size": 18.2, "mean_absolute_difference_in_changes_between_members_as_percent_of_their_mean_size": 25.0}, "LAK against HSE06": {"on_each_member's_sign": {"agree": 1, "disagree": 0, "too_close_to_tell": 1}, "on_each_pair's_order": {"agree": 1, "disagree": 0}, "mean_difference": 0.5, "mean_absolute_difference_as_percent_of_the_mean_size": 13.6, "mean_absolute_difference_in_changes_between_members_as_percent_of_their_mean_size": 18.8}}}]}